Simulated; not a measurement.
{"material": "amorphous Si₀.₆Hf₀.₄O₁.₇₁N₀.₁₉ on 4H-SiC", "family": "amorphous insulators on GaN and silicon carbide", "design": {"channel": "4H-SiC", "host": "Si", "guest": "Hf", "share": 0.4, "nitrogen": 0.1}, "what": "one periodic stack of amorphous Si₀.₆Hf₀.₄O₁.₇₁N₀.₁₉ and 4H-SiC(0001), with two interfaces", "formula": "Hf14C120H24N8O70Si141", "method": "Quenched from the melt with the learned potential PET-MAD, and partly relaxed in r²SCAN with the channel's inner planes held. The barriers use this stack's line-up, HSE06 edges for the channel, and dielectric-dependent PBE0 edges for the vibrating glass. The channel is two mirrored halves, whose backs are capped with hydrogen and face each other across a gap.", "check_against_measurements": {"summary": "Barriers for holes were compared with 18 photoemission values from three groups, mostly of simple oxides on GaN. A change of insulator within one group's values was 0.63 eV off, against 1.03 eV for predicting no change, but among the metal oxides alone it was hardly better than predicting no change. Barriers for electrons failed the same check (1.6 eV off, no better than no change), and oxynitrides, the interface's own dipole and the other properties are unchecked.", "properties": {"barrier for holes": {"bar": "missed, with an error in a change of 0.63 eV, where 0.5 was allowed and predicting no change gives 1.03", "least_change_taken_as_resolved": "0.65 eV"}}, "failed": {"barrier for electrons": "an error in a change of 1.63 eV, against a bar of 0.50 and 1.60 for predicting no change"}}, "known_limit": "Against 12 measured cases on GaN and SiC, ten of this method's conduction edges were within about 0.8 eV, as often high as low. MgO's was about 3 eV too low, and that of an oxide of Al and Ti 1.5 eV too high. So a change in the barrier for electrons between insulators was no better than predicting none.", "caveats": ["By our own rule, a cell is partly crystallised if its cations' strongest Bragg peak is over half a perfect crystal's. Glassy ones have 0.15 to 0.4 of it, and some lie between.", "The hybrid's gaps of these glasses can miss those of real films by about 2 eV either way. Silica's is 9.9 eV against a measured 8.9 (Afanas'ev and Stesmans, 2000), and MgO's barriers on GaN are 2.3 eV for holes and 0.1 for electrons, against a measured 1.2 and 2.8 (Supardan and colleagues, 2019)."], "against_photoemission": "This very pair wasn't compared. In the check's SiO₂ on 4H-SiC, the insulator's conduction edge over the channel's valence edge is 0.13 eV above one group's measured value, and the barrier for holes is 0.88 eV above one group's measured value. Nitrogen moves the valence edge, and this design may miss by another amount.", "quench_ps": 13.8, "partly_crystallised": false, "strongest_bragg_peak_of_the_cations": 0.369, "barriers_ev": {"electrons": 1.51, "holes": 2.527}, "r2scan_gap_at_one_k_point_ev": 2.241, "largest_force_left_ev_angstrom": 0.055, "structure_from_learned_potential": {"lattice_angstrom": [[9.228, 5.328, 0.0], [-9.228, 5.328, 0.0], [0.0, 0.0, 46.105]], "sites_fractional": [["Si", 0.0025, 0.5066, 0.5943], ["Si", 0.1703, 0.8425, 0.5923], ["Si", 0.0017, 0.0025, 0.5945], ["Si", 0.1683, 0.3408, 0.5944], ["Si", 0.3391, 0.6711, 0.5929], ["Si", 0.3357, 0.176, 0.5959], ["Si", 0.5066, 0.5086, 0.5928], ["Si", 0.6717, 0.8362, 0.5941], ["Si", 0.4966, 0.9987, 0.595], ["Si", 0.6673, 0.3373, 0.5935], ["Si", 0.8355, 0.6668, 0.5948], ["Si", 0.8313, 0.1696, 0.5941], ["C", 0.1713, 0.6721, 0.5806], ["C", 0.3377, 0.0091, 0.581], ["C", 0.1676, 0.1715, 0.5818], ["C", 0.3363, 0.5044, 0.5803], ["C", 0.5042, 0.8372, 0.5807], ["C", 0.5006, 0.3382, 0.5805], ["C", 0.6726, 0.6729, 0.58], ["C", 0.8356, 0.0039, 0.581], ["C", 0.6631, 0.1662, 0.5813], ["C", 0.8358, 0.5017, 0.5801], ["C", 0.0005, 0.8364, 0.5803], ["C", 0.9994, 0.3372, 0.5813], ["Si", 0.1672, 0.6672, 0.5396], ["Si", 0.3347, 0.0024, 0.5398], ["Si", 0.1669, 0.1673, 0.5402], ["Si", 0.3337, 0.5006, 0.5394], ["Si", 0.5009, 0.8341, 0.5396], ["Si", 0.4997, 0.3338, 0.5398], ["Si", 0.6681, 0.668, 0.5395], ["Si", 0.8338, 0.0003, 0.5399], ["Si", 0.6655, 0.1661, 0.54], ["Si", 0.8339, 0.5003, 0.5396], ["Si", 0.9995, 0.8337, 0.5397], ["Si", 0.9995, 0.3339, 0.54], ["C", 0.1667, 0.5, 0.5262], ["C", 0.3333, 0.8333, 0.5262], ["C", 0.1667, 1.0, 0.5262], ["C", 0.3333, 0.3333, 0.5262], ["C", 0.5, 0.6667, 0.5262], ["C", 0.5, 0.1667, 0.5262], ["C", 0.6667, 0.5, 0.5262], ["C", 0.8333, 0.8333, 0.5262], ["C", 0.6667, 1.0, 0.5262], ["C", 0.8333, 0.3333, 0.5262], ["C", 0.0, 0.6667, 0.5262], ["C", 0.0, 0.1667, 0.5262], ["Si", 0.1667, 0.5, 0.4852], ["Si", 0.3333, 0.8333, 0.4852], ["Si", 0.1667, 1.0, 0.4852], ["Si", 0.3333, 0.3333, 0.4852], ["Si", 0.5, 0.6667, 0.4852], ["Si", 0.5, 0.1667, 0.4852], ["Si", 0.6667, 0.5, 0.4852], ["Si", 0.8333, 0.8333, 0.4852], ["Si", 0.6667, 1.0, 0.4852], ["Si", 0.8333, 0.3333, 0.4852], ["Si", 0.0, 0.6667, 0.4852], ["Si", 0.0, 0.1667, 0.4852], ["C", 0.1667, 0.6667, 0.4715], ["C", 0.3333, 0.0, 0.4715], ["C", 0.1667, 0.1667, 0.4715], ["C", 0.3333, 0.5, 0.4715], ["C", 0.5, 0.8333, 0.4715], ["C", 0.5, 0.3333, 0.4715], ["C", 0.6667, 0.6667, 0.4715], ["C", 0.8333, 0.0, 0.4715], ["C", 0.6667, 0.1667, 0.4715], ["C", 0.8333, 0.5, 0.4715], ["C", 0.0, 0.8333, 0.4715], ["C", 0.0, 0.3333, 0.4715], ["Si", 0.1667, 0.6667, 0.4305], ["Si", 0.3333, 0.0, 0.4305], ["Si", 0.1667, 0.1667, 0.4305], ["Si", 0.3333, 0.5, 0.4305], ["Si", 0.5, 0.8333, 0.4305], ["Si", 0.5, 0.3333, 0.4305], ["Si", 0.6667, 0.6667, 0.4305], ["Si", 0.8333, 0.0, 0.4305], ["Si", 0.6667, 0.1667, 0.4305], ["Si", 0.8333, 0.5, 0.4305], ["Si", 0.0, 0.8333, 0.4305], ["Si", 0.0, 0.3333, 0.4305], ["C", 1.0, 0.5, 0.417], ["C", 0.1667, 0.8333, 0.417], ["C", 0.0, 0.0, 0.417], ["C", 0.1667, 0.3333, 0.417], ["C", 0.3333, 0.6667, 0.417], ["C", 0.3333, 0.1667, 0.417], ["C", 0.5, 0.5, 0.417], ["C", 0.6667, 0.8333, 0.417], ["C", 0.5, 1.0, 0.417], ["C", 0.6667, 0.3333, 0.417], ["C", 0.8333, 0.6667, 0.417], ["C", 0.8333, 0.1667, 0.417], ["Si", 1.0, 0.5, 0.3759], ["Si", 0.1667, 0.8333, 0.3759], ["Si", 0.0, 0.0, 0.3759], ["Si", 0.1667, 0.3333, 0.3759], ["Si", 0.3333, 0.6667, 0.3759], ["Si", 0.3333, 0.1667, 0.3759], ["Si", 0.5, 0.5, 0.3759], ["Si", 0.6667, 0.8333, 0.3759], ["Si", 0.5, 1.0, 0.3759], ["Si", 0.6667, 0.3333, 0.3759], ["Si", 0.8333, 0.6667, 0.3759], ["Si", 0.8333, 0.1667, 0.3759], ["C", 0.1667, 0.6667, 0.3623], ["C", 0.3333, 0.0, 0.3623], ["C", 0.1667, 0.1667, 0.3623], ["C", 0.3333, 0.5, 0.3623], ["C", 0.5, 0.8333, 0.3623], ["C", 0.5, 0.3333, 0.3623], ["C", 0.6667, 0.6667, 0.3623], ["C", 0.8333, 0.0, 0.3623], ["C", 0.6667, 0.1667, 0.3623], ["C", 0.8333, 0.5, 0.3623], ["C", 0.0, 0.8333, 0.3623], ["C", 0.0, 0.3333, 0.3623], ["H", 0.1667, 0.6667, 0.3391], ["H", 0.3333, 0.0, 0.3391], ["H", 0.1667, 0.1667, 0.3391], ["H", 0.3333, 0.5, 0.3391], ["H", 0.5, 0.8333, 0.3391], ["H", 0.5, 0.3333, 0.3391], ["H", 0.6667, 0.6667, 0.3391], ["H", 0.8333, 0.0, 0.3391], ["H", 0.6667, 0.1667, 0.3391], ["H", 0.8333, 0.5, 0.3391], ["H", 0.0, 0.8333, 0.3391], ["H", 0.0, 0.3333, 0.3391], ["Si", 0.9967, 0.4978, 0.0017], ["Si", 0.1607, 0.8292, 0.0006], ["Si", 0.9951, 0.0011, 0.9991], ["Si", 0.1614, 0.3294, 0.999], ["Si", 0.3268, 0.6664, 0.0008], ["Si", 0.3268, 0.1613, 0.9984], ["Si", 0.5028, 0.4957, 0.9985], ["Si", 0.6569, 0.8267, 0.9972], ["Si", 0.4939, 0.9977, 0.0017], ["Si", 0.6642, 0.3306, 0.0012], ["Si", 0.8305, 0.6629, 0.9997], ["Si", 0.8297, 0.164, 0.0005], ["C", 0.1625, 0.6648, 0.0151], ["C", 0.3271, 0.9969, 0.0137], ["C", 0.1631, 0.165, 0.0133], ["C", 0.3321, 0.4976, 0.0108], ["C", 0.4965, 0.8309, 0.0143], ["C", 0.4946, 0.3278, 0.0135], ["C", 0.6645, 0.6651, 0.0125], ["C", 0.8259, 0.9945, 0.0128], ["C", 0.6636, 0.164, 0.0135], ["C", 0.8302, 0.4977, 0.015], ["C", 0.9953, 0.8334, 0.0128], ["C", 0.9974, 0.3312, 0.014], ["Si", 0.1662, 0.6668, 0.0552], ["Si", 0.3319, 0.9994, 0.0546], ["Si", 0.1662, 0.1664, 0.0542], ["Si", 0.3333, 0.4993, 0.0537], ["Si", 0.5, 0.8329, 0.0547], ["Si", 0.4987, 0.3324, 0.0543], ["Si", 0.6665, 0.6668, 0.0539], ["Si", 0.8316, 0.9982, 0.054], ["Si", 0.6665, 0.1663, 0.0548], ["Si", 0.8328, 0.4999, 0.0551], ["Si", 0.9989, 0.8336, 0.0542], ["Si", 0.9998, 0.3329, 0.0547], ["C", 0.1667, 0.5, 0.0681], ["C", 0.3333, 0.8333, 0.0681], ["C", 0.1667, 1.0, 0.0681], ["C", 0.3333, 0.3333, 0.0681], ["C", 0.5, 0.6667, 0.0681], ["C", 0.5, 0.1667, 0.0681], ["C", 0.6667, 0.5, 0.0681], ["C", 0.8333, 0.8333, 0.0681], ["C", 0.6667, 1.0, 0.0681], ["C", 0.8333, 0.3333, 0.0681], ["C", 0.0, 0.6667, 0.0681], ["C", 0.0, 0.1667, 0.0681], ["Si", 0.1667, 0.5, 0.1092], ["Si", 0.3333, 0.8333, 0.1092], ["Si", 0.1667, 1.0, 0.1092], ["Si", 0.3333, 0.3333, 0.1092], ["Si", 0.5, 0.6667, 0.1092], ["Si", 0.5, 0.1667, 0.1092], ["Si", 0.6667, 0.5, 0.1092], ["Si", 0.8333, 0.8333, 0.1092], ["Si", 0.6667, 1.0, 0.1092], ["Si", 0.8333, 0.3333, 0.1092], ["Si", 0.0, 0.6667, 0.1092], ["Si", 0.0, 0.1667, 0.1092], ["C", 0.1667, 0.6667, 0.1229], ["C", 0.3333, 0.0, 0.1229], ["C", 0.1667, 0.1667, 0.1229], ["C", 0.3333, 0.5, 0.1229], ["C", 0.5, 0.8333, 0.1229], ["C", 0.5, 0.3333, 0.1229], ["C", 0.6667, 0.6667, 0.1229], ["C", 0.8333, 0.0, 0.1229], ["C", 0.6667, 0.1667, 0.1229], ["C", 0.8333, 0.5, 0.1229], ["C", 0.0, 0.8333, 0.1229], ["C", 0.0, 0.3333, 0.1229], ["Si", 0.1667, 0.6667, 0.1638], ["Si", 0.3333, 0.0, 0.1638], ["Si", 0.1667, 0.1667, 0.1638], ["Si", 0.3333, 0.5, 0.1638], ["Si", 0.5, 0.8333, 0.1638], ["Si", 0.5, 0.3333, 0.1638], ["Si", 0.6667, 0.6667, 0.1638], ["Si", 0.8333, 0.0, 0.1638], ["Si", 0.6667, 0.1667, 0.1638], ["Si", 0.8333, 0.5, 0.1638], ["Si", 0.0, 0.8333, 0.1638], ["Si", 0.0, 0.3333, 0.1638], ["C", 1.0, 0.5, 0.1774], ["C", 0.1667, 0.8333, 0.1774], ["C", 0.0, 0.0, 0.1774], ["C", 0.1667, 0.3333, 0.1774], ["C", 0.3333, 0.6667, 0.1774], ["C", 0.3333, 0.1667, 0.1774], ["C", 0.5, 0.5, 0.1774], ["C", 0.6667, 0.8333, 0.1774], ["C", 0.5, 1.0, 0.1774], ["C", 0.6667, 0.3333, 0.1774], ["C", 0.8333, 0.6667, 0.1774], ["C", 0.8333, 0.1667, 0.1774], ["Si", 1.0, 0.5, 0.2184], ["Si", 0.1667, 0.8333, 0.2184], ["Si", 0.0, 0.0, 0.2184], ["Si", 0.1667, 0.3333, 0.2184], ["Si", 0.3333, 0.6667, 0.2184], ["Si", 0.3333, 0.1667, 0.2184], ["Si", 0.5, 0.5, 0.2184], ["Si", 0.6667, 0.8333, 0.2184], ["Si", 0.5, 1.0, 0.2184], ["Si", 0.6667, 0.3333, 0.2184], ["Si", 0.8333, 0.6667, 0.2184], ["Si", 0.8333, 0.1667, 0.2184], ["C", 0.1667, 0.6667, 0.2321], ["C", 0.3333, 0.0, 0.2321], ["C", 0.1667, 0.1667, 0.2321], ["C", 0.3333, 0.5, 0.2321], ["C", 0.5, 0.8333, 0.2321], ["C", 0.5, 0.3333, 0.2321], ["C", 0.6667, 0.6667, 0.2321], ["C", 0.8333, 0.0, 0.2321], ["C", 0.6667, 0.1667, 0.2321], ["C", 0.8333, 0.5, 0.2321], ["C", 0.0, 0.8333, 0.2321], ["C", 0.0, 0.3333, 0.2321], ["H", 0.1667, 0.6667, 0.2553], ["H", 0.3333, 0.0, 0.2553], ["H", 0.1667, 0.1667, 0.2553], ["H", 0.3333, 0.5, 0.2553], ["H", 0.5, 0.8333, 0.2553], ["H", 0.5, 0.3333, 0.2553], ["H", 0.6667, 0.6667, 0.2553], ["H", 0.8333, 0.0, 0.2553], ["H", 0.6667, 0.1667, 0.2553], ["H", 0.8333, 0.5, 0.2553], ["H", 0.0, 0.8333, 0.2553], ["H", 0.0, 0.3333, 0.2553], ["O", 0.1365, 0.3095, 0.9633], ["O", 0.0405, 0.3519, 0.7855], ["Si", 0.8216, 0.0709, 0.8983], ["Hf", 0.0236, 0.7125, 0.6529], ["O", 0.2859, 0.8228, 0.7311], ["N", 0.1614, 0.1792, 0.6763], ["Si", 0.5377, 0.2156, 0.7036], ["O", 0.0164, 0.8731, 0.679], ["Si", 0.1716, 0.5243, 0.7944], ["Hf", 0.1547, 0.4886, 0.6591], ["Hf", 0.0911, 0.1763, 0.7679], ["O", 0.8964, 0.8755, 0.8308], ["Si", 0.0197, 0.0167, 0.6649], ["O", 0.6863, 0.6593, 0.6843], ["O", 0.6998, 0.1132, 0.9071], ["N", 0.6158, 0.8152, 0.9603], ["O", 0.6698, 0.3402, 0.9659], ["O", 0.1167, 0.5655, 0.8232], ["O", 0.0043, 0.5159, 0.9664], ["O", 0.7601, 0.6635, 0.8686], ["O", 0.1351, 0.8067, 0.9652], ["Si", 0.677, 0.4821, 0.9504], ["O", 0.479, 0.9655, 0.632], ["O", 0.6775, 0.3175, 0.685], ["Hf", 0.0738, 0.8723, 0.8202], ["Hf", 0.5223, 0.4591, 0.8904], ["Hf", 0.7946, 0.5858, 0.776], ["O", 0.0849, 0.9395, 0.9062], ["O", 0.6264, 0.7954, 0.8483], ["O", 0.0157, 0.6489, 0.9179], ["O", 0.5648, 0.0905, 0.7167], ["N", 0.8888, 0.0395, 0.683], ["O", 0.5369, 0.4916, 0.9636], ["Si", 0.4629, 0.2928, 0.7616], ["Si", 0.9885, 0.17, 0.9508], ["Hf", 0.8686, 0.7277, 0.7111], ["O", 0.5246, 0.5347, 0.6275], ["O", 0.3572, 0.6806, 0.63], ["O", 0.7614, 0.1776, 0.7711], ["Si", 0.3819, 0.8181, 0.6531], ["O", 0.6129, 0.9024, 0.7559], ["Hf", 0.6905, 0.4764, 0.6602], ["N", 0.1907, 0.8595, 0.7839], ["O", 0.6717, 0.8405, 0.6308], ["O", 0.5145, 0.312, 0.7286], ["O", 0.844, 0.371, 0.8171], ["O", 0.7397, 0.6721, 0.7449], ["N", 0.8408, 0.652, 0.6311], ["Si", 0.2424, 0.0284, 0.7744], ["O", 0.5432, 0.6289, 0.91], ["O", 0.8121, 0.1572, 0.6293], ["O", 0.4672, 0.3968, 0.6719], ["Si", 0.7316, 0.0156, 0.7789], ["O", 0.2222, 0.724, 0.6685], ["O", 0.9334, 0.6494, 0.8111], ["O", 0.4641, 0.4285, 0.8475], ["O", 0.1754, 0.3681, 0.6291], ["O", 0.8476, 0.1688, 0.9651], ["Si", 0.0338, 0.2077, 0.6955], ["O", 0.9934, 0.027, 0.9634], ["Si", 0.3362, 0.2307, 0.6657], ["O", 0.0003, 0.7123, 0.7422], ["O", 0.3378, 0.331, 0.7719], ["N", 0.8343, 0.6385, 0.9621], ["O", 0.1796, 0.8567, 0.6271], ["Si", 0.6658, 0.9641, 0.8461], ["Hf", 0.4875, 0.8896, 0.7231], ["O", 0.8876, 0.5872, 0.6862], ["O", 0.0229, 0.5291, 0.6304], ["O", 0.0104, 0.3361, 0.6831], ["Si", 0.0008, 0.6544, 0.9518], ["Si", 0.8696, 0.3336, 0.7839], ["O", 0.9324, 0.5501, 0.8647], ["O", 0.6747, 0.6448, 0.8099], ["O", 0.3137, 0.1453, 0.9635], ["O", 0.1689, 0.6083, 0.7657], ["Hf", 0.2721, 0.0928, 0.9212], ["O", 0.8566, 0.4476, 0.7634], ["O", 0.5911, 0.4102, 0.7828], ["O", 0.6725, 0.9942, 0.8118], ["O", 0.3255, 0.5415, 0.8008], ["O", 0.3901, 0.1335, 0.6839], ["O", 0.3243, 0.6911, 0.9656], ["O", 0.162, 0.0567, 0.7473], ["O", 0.0567, 0.2302, 0.7297], ["Si", 0.4645, 0.8362, 0.9528], ["O", 0.8214, 0.0704, 0.8627], ["O", 0.4809, 0.9845, 0.9662], ["O", 0.7685, 0.9025, 0.9075], ["O", 0.3319, 0.1872, 0.6313], ["O", 0.3483, 0.2844, 0.9034], ["Hf", 0.9751, 0.7431, 0.8862], ["O", 0.8887, 0.0267, 0.7763], ["Si", 0.9539, 0.5292, 0.8323], ["Si", 0.5298, 0.9992, 0.898], ["Hf", 0.51, 0.6279, 0.6639], ["O", 0.131, 0.837, 0.8564], ["O", 0.4187, 0.0537, 0.9051], ["Hf", 0.4663, 0.4788, 0.8083], ["O", 0.3246, 0.5391, 0.6831], ["O", 0.1732, 0.0807, 0.8016], ["O", 0.998, 0.9982, 0.6302], ["O", 0.5393, 0.9769, 0.8627], ["O", 0.6699, 0.4566, 0.9161], ["O", 0.4168, 0.1299, 0.7717], ["O", 0.9727, 0.1698, 0.9157], ["Hf", 0.7166, 0.0036, 0.6579], ["Si", 0.1588, 0.7488, 0.7555], ["N", 0.5143, 0.8438, 0.6784], ["Si", 0.6153, 0.7897, 0.9226], ["Si", 0.7413, 0.743, 0.8405], ["N", 0.4859, 0.8428, 0.9165], ["O", 0.6619, 0.3413, 0.6282]]}, "structure_after_r2scan": {"lattice_angstrom": [[9.228, 5.328, 0.0], [-9.228, 5.328, 0.0], [0.0, 0.0, 46.105]], "sites_fractional": [["Si", 0.0036, 0.5046, 0.5945], ["Si", 0.1702, 0.8413, 0.5925], ["Si", 0.0024, 0.0009, 0.5946], ["Si", 0.1693, 0.3387, 0.5946], ["Si", 0.3402, 0.6696, 0.5929], ["Si", 0.3365, 0.1736, 0.5958], ["Si", 0.5073, 0.5063, 0.5931], ["Si", 0.6726, 0.8349, 0.5941], ["Si", 0.497, 0.9968, 0.595], ["Si", 0.6677, 0.335, 0.5937], ["Si", 0.8362, 0.6648, 0.5951], ["Si", 0.8323, 0.1683, 0.5942], ["C", 0.1721, 0.6711, 0.581], ["C", 0.338, 0.0071, 0.5811], ["C", 0.1684, 0.1699, 0.582], ["C", 0.3371, 0.5026, 0.5805], ["C", 0.5049, 0.8359, 0.5808], ["C", 0.5013, 0.3364, 0.5807], ["C", 0.6728, 0.6711, 0.5802], ["C", 0.8366, 0.0028, 0.5811], ["C", 0.6639, 0.1647, 0.5814], ["C", 0.8364, 0.4997, 0.5803], ["C", 0.0006, 0.8351, 0.5803], ["C", 0.0007, 0.3358, 0.5815], ["Si", 0.1673, 0.667, 0.5397], ["Si", 0.3348, 0.0021, 0.5399], ["Si", 0.167, 0.1671, 0.5403], ["Si", 0.3339, 0.5003, 0.5396], ["Si", 0.501, 0.8339, 0.5396], ["Si", 0.4998, 0.3335, 0.5398], ["Si", 0.6683, 0.6678, 0.5396], ["Si", 0.8339, 0.0001, 0.5399], ["Si", 0.6655, 0.1658, 0.54], ["Si", 0.834, 0.4999, 0.5398], ["Si", 0.9993, 0.8333, 0.5397], ["Si", 0.9996, 0.3336, 0.5401], ["C", 0.1667, 0.5, 0.5262], ["C", 0.3333, 0.8333, 0.5262], ["C", 0.1667, 1.0, 0.5262], ["C", 0.3333, 0.3333, 0.5262], ["C", 0.5, 0.6667, 0.5262], ["C", 0.5, 0.1667, 0.5262], ["C", 0.6667, 0.5, 0.5262], ["C", 0.8333, 0.8333, 0.5262], ["C", 0.6667, 1.0, 0.5262], ["C", 0.8333, 0.3333, 0.5262], ["C", 0.0, 0.6667, 0.5262], ["C", 0.0, 0.1667, 0.5262], ["Si", 0.1667, 0.5, 0.4852], ["Si", 0.3333, 0.8333, 0.4852], ["Si", 0.1667, 1.0, 0.4852], ["Si", 0.3333, 0.3333, 0.4852], ["Si", 0.5, 0.6667, 0.4852], ["Si", 0.5, 0.1667, 0.4852], ["Si", 0.6667, 0.5, 0.4852], ["Si", 0.8333, 0.8333, 0.4852], ["Si", 0.6667, 1.0, 0.4852], ["Si", 0.8333, 0.3333, 0.4852], ["Si", 0.0, 0.6667, 0.4852], ["Si", 0.0, 0.1667, 0.4852], ["C", 0.1667, 0.6667, 0.4715], ["C", 0.3333, 0.0, 0.4715], ["C", 0.1667, 0.1667, 0.4715], ["C", 0.3333, 0.5, 0.4715], ["C", 0.5, 0.8333, 0.4715], ["C", 0.5, 0.3333, 0.4715], ["C", 0.6667, 0.6667, 0.4715], ["C", 0.8333, 0.0, 0.4715], ["C", 0.6667, 0.1667, 0.4715], ["C", 0.8333, 0.5, 0.4715], ["C", 0.0, 0.8333, 0.4715], ["C", 0.0, 0.3333, 0.4715], ["Si", 0.1667, 0.6667, 0.4305], ["Si", 0.3333, 0.0, 0.4305], ["Si", 0.1667, 0.1667, 0.4305], ["Si", 0.3333, 0.5, 0.4305], ["Si", 0.5, 0.8333, 0.4305], ["Si", 0.5, 0.3333, 0.4305], ["Si", 0.6667, 0.6667, 0.4305], ["Si", 0.8333, 0.0, 0.4305], ["Si", 0.6667, 0.1667, 0.4305], ["Si", 0.8333, 0.5, 0.4305], ["Si", 0.0, 0.8333, 0.4305], ["Si", 0.0, 0.3333, 0.4305], ["C", 1.0, 0.5, 0.417], ["C", 0.1667, 0.8333, 0.417], ["C", 0.0, 0.0, 0.417], ["C", 0.1667, 0.3333, 0.417], ["C", 0.3333, 0.6667, 0.417], ["C", 0.3333, 0.1667, 0.417], ["C", 0.5, 0.5, 0.417], ["C", 0.6667, 0.8333, 0.417], ["C", 0.5, 1.0, 0.417], ["C", 0.6667, 0.3333, 0.417], ["C", 0.8333, 0.6667, 0.417], ["C", 0.8333, 0.1667, 0.417], ["Si", 1.0, 0.5, 0.3759], ["Si", 0.1667, 0.8333, 0.3759], ["Si", 0.0, 0.0, 0.3759], ["Si", 0.1667, 0.3333, 0.3759], ["Si", 0.3333, 0.6667, 0.3759], ["Si", 0.3333, 0.1667, 0.3759], ["Si", 0.5, 0.5, 0.3759], ["Si", 0.6667, 0.8333, 0.3759], ["Si", 0.5, 1.0, 0.3759], ["Si", 0.6667, 0.3333, 0.3759], ["Si", 0.8333, 0.6667, 0.3759], ["Si", 0.8333, 0.1667, 0.3759], ["C", 0.1667, 0.6667, 0.3623], ["C", 0.3333, 0.0, 0.3623], ["C", 0.1667, 0.1667, 0.3623], ["C", 0.3333, 0.5, 0.3623], ["C", 0.5, 0.8333, 0.3623], ["C", 0.5, 0.3333, 0.3623], ["C", 0.6667, 0.6667, 0.3623], ["C", 0.8333, 0.0, 0.3623], ["C", 0.6667, 0.1667, 0.3623], ["C", 0.8333, 0.5, 0.3623], ["C", 0.0, 0.8333, 0.3623], ["C", 0.0, 0.3333, 0.3623], ["H", 0.1667, 0.6667, 0.3391], ["H", 0.3333, 0.0, 0.3391], ["H", 0.1667, 0.1667, 0.3391], ["H", 0.3333, 0.5, 0.3391], ["H", 0.5, 0.8333, 0.3391], ["H", 0.5, 0.3333, 0.3391], ["H", 0.6667, 0.6667, 0.3391], ["H", 0.8333, 0.0, 0.3391], ["H", 0.6667, 0.1667, 0.3391], ["H", 0.8333, 0.5, 0.3391], ["H", 0.0, 0.8333, 0.3391], ["H", 0.0, 0.3333, 0.3391], ["Si", 0.9971, 0.4974, 0.0017], ["Si", 0.1609, 0.8283, 0.0006], ["Si", 0.996, 0.0002, 0.9994], ["Si", 0.162, 0.3288, 0.9992], ["Si", 0.3274, 0.6658, 0.0008], ["Si", 0.3278, 0.1606, 0.9982], ["Si", 0.5031, 0.4949, 0.9988], ["Si", 0.6584, 0.8262, 0.9979], ["Si", 0.4946, 0.9969, 0.0016], ["Si", 0.6646, 0.3295, 0.0017], ["Si", 0.8305, 0.6616, 1.0], ["Si", 0.8307, 0.1634, 0.0004], ["C", 0.1631, 0.6641, 0.015], ["C", 0.3279, 0.9961, 0.0134], ["C", 0.1643, 0.1645, 0.0132], ["C", 0.3326, 0.4971, 0.0108], ["C", 0.497, 0.8304, 0.0143], ["C", 0.4948, 0.3268, 0.0136], ["C", 0.6648, 0.6643, 0.0128], ["C", 0.827, 0.9942, 0.013], ["C", 0.6642, 0.1628, 0.0135], ["C", 0.8307, 0.4968, 0.0152], ["C", 0.9958, 0.8327, 0.0129], ["C", 0.9979, 0.331, 0.0139], ["Si", 0.1663, 0.6666, 0.0551], ["Si", 0.3319, 0.9992, 0.0545], ["Si", 0.1665, 0.1663, 0.0542], ["Si", 0.3333, 0.4991, 0.0537], ["Si", 0.4999, 0.8328, 0.0547], ["Si", 0.4984, 0.332, 0.0543], ["Si", 0.6667, 0.6666, 0.0541], ["Si", 0.8317, 0.9982, 0.0541], ["Si", 0.6666, 0.166, 0.0547], ["Si", 0.8329, 0.4997, 0.0551], ["Si", 0.9988, 0.8334, 0.0543], ["Si", 0.9997, 0.3329, 0.0547], ["C", 0.1667, 0.5, 0.0681], ["C", 0.3333, 0.8333, 0.0681], ["C", 0.1667, 1.0, 0.0681], ["C", 0.3333, 0.3333, 0.0681], ["C", 0.5, 0.6667, 0.0681], ["C", 0.5, 0.1667, 0.0681], ["C", 0.6667, 0.5, 0.0681], ["C", 0.8333, 0.8333, 0.0681], ["C", 0.6667, 1.0, 0.0681], ["C", 0.8333, 0.3333, 0.0681], ["C", 0.0, 0.6667, 0.0681], ["C", 0.0, 0.1667, 0.0681], ["Si", 0.1667, 0.5, 0.1092], ["Si", 0.3333, 0.8333, 0.1092], ["Si", 0.1667, 1.0, 0.1092], ["Si", 0.3333, 0.3333, 0.1092], ["Si", 0.5, 0.6667, 0.1092], ["Si", 0.5, 0.1667, 0.1092], ["Si", 0.6667, 0.5, 0.1092], ["Si", 0.8333, 0.8333, 0.1092], ["Si", 0.6667, 1.0, 0.1092], ["Si", 0.8333, 0.3333, 0.1092], ["Si", 0.0, 0.6667, 0.1092], ["Si", 0.0, 0.1667, 0.1092], ["C", 0.1667, 0.6667, 0.1229], ["C", 0.3333, 0.0, 0.1229], ["C", 0.1667, 0.1667, 0.1229], ["C", 0.3333, 0.5, 0.1229], ["C", 0.5, 0.8333, 0.1229], ["C", 0.5, 0.3333, 0.1229], ["C", 0.6667, 0.6667, 0.1229], ["C", 0.8333, 0.0, 0.1229], ["C", 0.6667, 0.1667, 0.1229], ["C", 0.8333, 0.5, 0.1229], ["C", 0.0, 0.8333, 0.1229], ["C", 0.0, 0.3333, 0.1229], ["Si", 0.1667, 0.6667, 0.1638], ["Si", 0.3333, 0.0, 0.1638], ["Si", 0.1667, 0.1667, 0.1638], ["Si", 0.3333, 0.5, 0.1638], ["Si", 0.5, 0.8333, 0.1638], ["Si", 0.5, 0.3333, 0.1638], ["Si", 0.6667, 0.6667, 0.1638], ["Si", 0.8333, 0.0, 0.1638], ["Si", 0.6667, 0.1667, 0.1638], ["Si", 0.8333, 0.5, 0.1638], ["Si", 0.0, 0.8333, 0.1638], ["Si", 0.0, 0.3333, 0.1638], ["C", 1.0, 0.5, 0.1774], ["C", 0.1667, 0.8333, 0.1774], ["C", 0.0, 0.0, 0.1774], ["C", 0.1667, 0.3333, 0.1774], ["C", 0.3333, 0.6667, 0.1774], ["C", 0.3333, 0.1667, 0.1774], ["C", 0.5, 0.5, 0.1774], ["C", 0.6667, 0.8333, 0.1774], ["C", 0.5, 1.0, 0.1774], ["C", 0.6667, 0.3333, 0.1774], ["C", 0.8333, 0.6667, 0.1774], ["C", 0.8333, 0.1667, 0.1774], ["Si", 1.0, 0.5, 0.2184], ["Si", 0.1667, 0.8333, 0.2184], ["Si", 0.0, 0.0, 0.2184], ["Si", 0.1667, 0.3333, 0.2184], ["Si", 0.3333, 0.6667, 0.2184], ["Si", 0.3333, 0.1667, 0.2184], ["Si", 0.5, 0.5, 0.2184], ["Si", 0.6667, 0.8333, 0.2184], ["Si", 0.5, 1.0, 0.2184], ["Si", 0.6667, 0.3333, 0.2184], ["Si", 0.8333, 0.6667, 0.2184], ["Si", 0.8333, 0.1667, 0.2184], ["C", 0.1667, 0.6667, 0.2321], ["C", 0.3333, 0.0, 0.2321], ["C", 0.1667, 0.1667, 0.2321], ["C", 0.3333, 0.5, 0.2321], ["C", 0.5, 0.8333, 0.2321], ["C", 0.5, 0.3333, 0.2321], ["C", 0.6667, 0.6667, 0.2321], ["C", 0.8333, 0.0, 0.2321], ["C", 0.6667, 0.1667, 0.2321], ["C", 0.8333, 0.5, 0.2321], ["C", 0.0, 0.8333, 0.2321], ["C", 0.0, 0.3333, 0.2321], ["H", 0.1667, 0.6667, 0.2553], ["H", 0.3333, 0.0, 0.2553], ["H", 0.1667, 0.1667, 0.2553], ["H", 0.3333, 0.5, 0.2553], ["H", 0.5, 0.8333, 0.2553], ["H", 0.5, 0.3333, 0.2553], ["H", 0.6667, 0.6667, 0.2553], ["H", 0.8333, 0.0, 0.2553], ["H", 0.6667, 0.1667, 0.2553], ["H", 0.8333, 0.5, 0.2553], ["H", 0.0, 0.8333, 0.2553], ["H", 0.0, 0.3333, 0.2553], ["O", 0.1368, 0.3079, 0.9635], ["O", 0.0619, 0.3451, 0.7855], ["Si", 0.8294, 0.0647, 0.8979], ["Hf", 0.0263, 0.7084, 0.6528], ["O", 0.2977, 0.8119, 0.7307], ["N", 0.1672, 0.1735, 0.6765], ["Si", 0.5425, 0.2083, 0.7036], ["O", 0.0194, 0.8691, 0.6793], ["Si", 0.191, 0.5199, 0.7938], ["Hf", 0.1588, 0.4854, 0.6593], ["Hf", 0.107, 0.1664, 0.7683], ["O", 0.924, 0.8522, 0.8396], ["Si", 0.0235, 0.0125, 0.6649], ["O", 0.6908, 0.656, 0.6851], ["O", 0.707, 0.1078, 0.9054], ["N", 0.6184, 0.8138, 0.9609], ["O", 0.67, 0.3383, 0.9664], ["O", 0.1369, 0.5558, 0.8235], ["O", 0.0044, 0.5165, 0.9664], ["O", 0.7553, 0.6371, 0.8704], ["O", 0.1337, 0.8053, 0.9652], ["Si", 0.677, 0.4793, 0.9509], ["O", 0.4792, 0.9626, 0.6321], ["O", 0.683, 0.3118, 0.6853], ["Hf", 0.0999, 0.8647, 0.8215], ["Hf", 0.5362, 0.4629, 0.8899], ["Hf", 0.8153, 0.5786, 0.7755], ["O", 0.1004, 0.9424, 0.9043], ["O", 0.6437, 0.7858, 0.848], ["O", 0.0147, 0.6508, 0.9178], ["O", 0.5689, 0.0831, 0.7172], ["N", 0.8941, 0.0374, 0.6829], ["O", 0.5382, 0.4903, 0.964], ["Si", 0.4773, 0.2875, 0.7623], ["Si", 0.9905, 0.1678, 0.9509], ["Hf", 0.8745, 0.7217, 0.7112], ["O", 0.5268, 0.5283, 0.6281], ["O", 0.3613, 0.6776, 0.6302], ["O", 0.7843, 0.1684, 0.7714], ["Si", 0.3873, 0.8152, 0.6532], ["O", 0.6308, 0.8967, 0.7549], ["Hf", 0.6931, 0.4698, 0.6602], ["N", 0.2124, 0.8533, 0.7838], ["O", 0.6756, 0.8386, 0.6308], ["O", 0.5203, 0.3032, 0.7289], ["O", 0.8648, 0.3651, 0.8167], ["O", 0.7484, 0.6589, 0.7452], ["N", 0.8429, 0.6486, 0.6315], ["Si", 0.2614, 0.0218, 0.775], ["O", 0.5497, 0.6257, 0.9108], ["O", 0.8157, 0.1564, 0.6295], ["O", 0.4727, 0.3902, 0.6724], ["Si", 0.7487, 0.0045, 0.7788], ["O", 0.2276, 0.723, 0.6684], ["O", 0.9591, 0.6448, 0.8099], ["O", 0.4773, 0.43, 0.8461], ["O", 0.1757, 0.3634, 0.6295], ["O", 0.8494, 0.1667, 0.9649], ["Si", 0.0415, 0.2028, 0.6961], ["O", 0.9935, 0.0245, 0.9637], ["Si", 0.3415, 0.2249, 0.6657], ["O", 0.0108, 0.7076, 0.7431], ["O", 0.3517, 0.3239, 0.7732], ["N", 0.8334, 0.6368, 0.9622], ["O", 0.1759, 0.8564, 0.6274], ["Si", 0.6769, 0.9525, 0.8457], ["Hf", 0.4994, 0.8834, 0.7231], ["O", 0.8926, 0.582, 0.6865], ["O", 0.025, 0.5253, 0.6307], ["O", 0.0221, 0.3356, 0.6849], ["Si", 0.9992, 0.6538, 0.9518], ["Si", 0.8902, 0.3259, 0.7837], ["O", 0.9495, 0.5512, 0.8636], ["O", 0.7032, 0.6432, 0.8103], ["O", 0.317, 0.1447, 0.9631], ["O", 0.1754, 0.5982, 0.7654], ["Hf", 0.2862, 0.0952, 0.9205], ["O", 0.8712, 0.4359, 0.7631], ["O", 0.6088, 0.4073, 0.7825], ["O", 0.6834, 0.9794, 0.8112], ["O", 0.3503, 0.5484, 0.7986], ["O", 0.3956, 0.127, 0.6837], ["O", 0.3269, 0.6915, 0.9656], ["O", 0.1836, 0.0526, 0.7477], ["O", 0.0636, 0.2149, 0.7304], ["Si", 0.4681, 0.8347, 0.9528], ["O", 0.8319, 0.06, 0.8622], ["O", 0.4837, 0.9828, 0.966], ["O", 0.7744, 0.8968, 0.908], ["O", 0.3347, 0.1825, 0.6313], ["O", 0.3608, 0.284, 0.9022], ["Hf", 0.9909, 0.7464, 0.8846], ["O", 0.9048, 0.0116, 0.7776], ["Si", 0.9748, 0.5241, 0.8317], ["Si", 0.5367, 0.9922, 0.8969], ["Hf", 0.5165, 0.6261, 0.6638], ["O", 0.1627, 0.831, 0.8568], ["O", 0.4285, 0.0508, 0.9037], ["Hf", 0.4886, 0.4832, 0.8073], ["O", 0.3308, 0.5352, 0.6826], ["O", 0.1875, 0.0699, 0.8021], ["O", 0.9973, 0.9942, 0.6303], ["O", 0.5481, 0.9636, 0.8618], ["O", 0.6709, 0.4489, 0.9168], ["O", 0.4357, 0.1272, 0.7733], ["O", 0.978, 0.166, 0.9157], ["Hf", 0.7224, 0.0023, 0.6577], ["Si", 0.1709, 0.7416, 0.7554], ["N", 0.5205, 0.8402, 0.6782], ["Si", 0.621, 0.7865, 0.9236], ["Si", 0.7554, 0.7274, 0.8424], ["N", 0.4928, 0.8403, 0.9166], ["O", 0.6627, 0.3357, 0.6284]]}, "definitions": "The barrier for holes is the channel's valence edge less the insulator's, and that for electrons is the insulator's conduction edge less the channel's. By our own rule, the glass's valence edge passes over one filled level for every 20 anions, which in oxides usually puts it 0.2 to 0.7 eV under the highest, and with nitrogen can put it further. Its conduction edge passes over up to as many empty levels that are spread over fewer than ten atoms.", "run_times": ["r²SCAN and HSE06 on the channel's crystal (8 atoms): 8 s on 16 vCPUs (Intel Xeon).", "melt, quench and vibrations of the glass with PET-MAD, 6 runs (110 atoms): 2,284 to 2,902 s each on 4 vCPUs (AMD EPYC).", "r²SCAN relaxation of the glass in the DFT code, 6 runs (110 atoms): 137 to 365 s each on 16 vCPUs (AMD EPYC, Intel Xeon).", "levels of the glass in the DFT code, once with HSE06 and twice with dielectric-dependent PBE0, 6 runs (110 atoms): 372 to 637 s each on 16 vCPUs (AMD EPYC, Intel Xeon).", "melt and quench of the insulator on the channel with PET-MAD, 10 runs (281 atoms): 1,074 to 1,912 s each on 16 vCPUs (AMD EPYC, Intel Xeon).", "r²SCAN relaxation of the stack in the DFT code, 10 runs (377 atoms): 269 to 599 s each on 16 vCPUs (AMD EPYC, Intel Xeon)."]}